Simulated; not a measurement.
{"formula": "Ho(CO3)(OH)", "space_group": "P2_12_12_1", "property": "band gap", "method": {"name": "HSE06, without phonons or spin–orbit coupling", "program": "our DFT code"}, "notes": ["HSE06's band edges were sought on its k-mesh, at points where the ground state's bands lie at or near their edges, and where its own levels pointed to a narrower gap. So a place that symmetry doesn't fix is usually taken from those bands, and is only rough.", "Real 4f levels can lie within the gap, and absorb light below it.", "Coordinates of k are in the reciprocal axes of the conventional cell.", "The remaining notes are on the crystal's structure and ground state.", "Ho is calculated as trivalent, with its 4f electrons held in the core, so their moment and levels are left out. Its PAW file is pslibrary's, regenerated with an added f projector that was set by agreement with VASP."], "values": {"band_gap_eV": 7.32, "gap_type": "indirect, but nearly direct", "valence_top_at": "Γ", "conduction_bottom_at": "near k = (0, 0.2, 0)", "least_direct_gap_eV": 7.35, "least_direct_gap_at": "near k = (0, 0.1, 0)"}, "structure": {"cell": {"a": 4.768, "b": 6.932, "c": 8.474}, "sites": [["Ho", "4a", 0.0218, 0.1205, 0.336], ["H", "4a", 0.1209, 0.255, 0.0344], ["C", "4a", 0.0072, 0.0469, 0.6675], ["O", "4a", 0.0033, 0.7998, 0.3828], ["O", "4a", 0.028, 0.4443, 0.7094], ["O", "4a", 0.2001, 0.612, 0.9127], ["O", "4a", 0.2426, 0.9218, 0.1174]], "relaxed_in": "r²SCAN", "starting_structure": "a guess, made by putting other elements into another crystal's structure, and relaxing or resizing it with learned potentials"}, "ground_state": {"method": "r²SCAN", "program": "our DFT code", "energy_above_hull_meV_per_atom": 0, "band_gap_eV": 6.03, "magnetic_order_without_4f_moments": "none"}, "notes_on_the_results": {"notes": ["At their nearest, the two edges' k-points lie 0.18 Å⁻¹ apart."], "on_the_method": {"known_error": "In our tests on 19 crystals other than halides to which it gave over 6 eV, HSE06 missed the measured gap, mostly an edge of absorption, by 0.65 eV on average, and was usually too narrow."}}, "run_times": {"this_property": ["Our DFT code, HSE06 single point with band energies (28 atoms, 24 k-points, bands at 7 k-points): 1.9 min on 16 vCPUs (AMD EPYC)."]}}